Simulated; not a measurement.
{"subject": "Diffusion of one V adatom on bare TiC(100)", "series": ["Adatoms on bare TiC(100), in which the adatom changes", "V adatoms on bare faces of compounds and semiconductors, in which the substrate changes"], "substrate": "The cell has Ti₃₆C₃₆ and one adatom, in 9.17 × 9.17 Å at 90°, and is 22.0 Å high. The slab was cut from the bulk crystal, with 4 atomic layers. The lowest 2 are held at the bulk's places. Its lattice constants are r²SCAN+rVV10's. The clean slab was relaxed in each semilocal method, also from one random shake, which found nothing lower by over 0.02 eV.", "method": {"r²SCAN+rVV10": "Plane-wave PAW in the DFT code, with a cutoff of 450 eV (the middle of a smooth one), 4 × 4 k-points shifted off Γ, Gaussian smearing of 0.15 eV extrapolated to zero, and a dipole correction. Spin is collinear, with a free moment. Each site and saddle is converged to 0.03 eV/Å on DFT's own forces, and each saddle's DFT curvature along its path is negative or nearly zero, unless a doubt says otherwise. Forces had an SCF tolerance of 1e-6 eV an atom, which is looser than the default. Each energy had the default, and the program's search for lower electronic states.", "rev-vdW-DF2": "Converged in the same way in the same cell, with a cutoff of 420 eV. Its points began at r²SCAN+rVV10's, and it had no search of its own for other sites or paths.", "RPBE": "Converged in the same way in the same cell, with a cutoff of 420 eV. Its points began at r²SCAN+rVV10's, and it had no search of its own for other sites or paths.", "search": "The learned potential PET-OMat-S v1.0.0, corrected to this case's 15 r²SCAN+rVV10 points, proposed the structures. From 6 unlike places it found 2 sites and traced 3 paths between sites. Exchange with the surface's atoms isn't covered. Every energy here is DFT's, but which sites a saddle joins, and the stability of each point in other directions, rest on that corrected potential.", "left_out": "The energies have no zero-point or thermal part, and no spin–orbit coupling. The cell is neutral, and the surface has no defects but those named."}, "known_errors": ["Against 87 measured barriers on flat faces, mostly of metals, r²SCAN+rVV10's median error is 26% (0.08 eV), more often too high than too low, which misses our mark of 20%. Between cases that share an adatom or a substrate and differ by over 0.1 eV, it has the right order in 169 of 186 pairs, with a mean error of 47% of the mean difference. The measurements have errors too, and those of different laboratories sometimes differ severalfold. Only 9 of them aren't on metals (Ge(001), Si(001), TiO2(110), graphene), and there the median error is 31% (0.09 eV), or 26% in PBEsol.", "Against 26 measured adsorption energies of metal atoms, nearly all on metals, r²SCAN+rVV10's median error is 26% (0.53 eV; always guessing the measured median gives 15%), and it binds too strongly in 21. That misses our mark of 10%.", "A harder search from other starts, begun on another potential, was made for 19 random cases of this sort (4 slower ones, on the less symmetric faces above all, had not ended, and may do worse). It changed 1 of 18 barriers by over 0.03 eV (+0.12 eV), and 3 more had a value in only one of the searches. Rearranged structures are only met by chance, and it met one over 0.1 eV below the usual search's lowest in 4 of those cases. In one its lowest site was 0.1 eV (3%) lower.", "Thicker or wider slabs of this sort weren't tried with an adatom."], "meanings": "An adsorption energy is from the clean slab and the free atom, and is negative where the atom binds. A barrier for hopping is the highest saddle on the lowest route that was found from the adatom's lowest site to a copy of it, less that site's energy. A structure counts as rearranged, and not as a site, if an atom of the slab has left its place, or if the adatom lies over 2 Å below where it would touch the slab from above (by covalent radii).", "energies_eV": {"barrier for hopping, in the easiest direction": {"r²SCAN+rVV10": 0.16, "rev-vdW-DF2": 0.492, "RPBE": 0.394}, "adsorption energy": {"r²SCAN+rVV10": -2.922, "rev-vdW-DF2": -3.652, "RPBE": -2.891}}, "agreement_between_methods": ["The barrier for hopping spans 0.332 eV among these 3 methods, or 95% of their mean size.", "The adsorption energy spans 0.761 eV among these 3 methods, or 24% of their mean size.", "They agree on the sign of each energy that more than one of them gives."], "rates_per_second": {"about": "At 25, 100, 250 and 400 °C, for crossing one copy of that saddle from the site that its barrier counts from, by transition-state theory with no tunnelling or recrossing. Every method takes r²SCAN+rVV10's prefactors, which treat the adatom alone, on a held slab, as a quantum harmonic oscillator. The prefactors haven't been checked against measurements, and an error of 0.1 eV in a barrier changes a rate 49-fold at 25 °C and 5.6-fold at 400 °C.", "hopping, in the easiest direction": {"prefactor": "1.5e13, 1.5e13, 1.4e13, 1.4e13 (from vibrations of 4.7, 5.3 and 8.1 THz at the site, and 2.3 and 6.5 THz across the saddle)", "note": "The barrier is under 3 kT from 400 °C in r²SCAN+rVV10. The motion is then no longer by separate hops, and the rate is only a scale.", "r²SCAN+rVV10": "2.9e10, 1.0e11, 4.1e11, 8.9e11", "rev-vdW-DF2": "7.2e4, 3.3e6, 2.6e8, 2.9e9", "RPBE": "3.3e6, 6.9e7, 2.3e9, 1.6e10", "fastest_over_slowest": "4.1e5, 3.0e4, 1.6e3, 3.1e2"}}, "routes_in_r²SCAN+rVV10": {"barrier for hopping, in the easiest direction": "Routes of this height span the whole plane. On the corrected potential one of them has 2 moves, of 2.2 and 2.2 Å, and advances by (3.1, 0.0) Å."}, "sites_and_saddles_in_r²SCAN+rVV10": {"lowest site": {"nearest_neighbours_A": "2 C at 1.96, 2 Ti at 2.47", "height_over_the_clean_slab's_outermost_atom_A": 1.63, "most_displaced_atom_of_the_slab": "C, by 0.32 Å", "adatom's_Bader_charge_e": 0.96, "adatom's_Hirshfeld_moment_muB": 1.86, "cell's_moment_muB": 2.07, "change_in_the_work_function_eV": -1.23, "atoms_around_the_adatom_A": "V 0.00 0.00 0.00; C 1.44 0.00 -1.32; C -1.44 0.00 -1.32; Ti 0.00 -1.68 -1.81; Ti 0.00 1.68 -1.81; C 1.53 -3.08 -1.65; C 1.53 3.08 -1.65; C -1.53 -3.08 -1.65; C -1.53 3.08 -1.65; Ti 3.07 -1.56 -1.70; Ti 3.07 1.56 -1.70; Ti -3.07 -1.56 -1.70; Ti -3.07 1.56 -1.70; C 0.00 -1.52 -3.83; C 0.00 1.52 -3.83; Ti 1.53 0.00 -3.87; Ti -1.53 0.00 -3.87"}, "saddle of the hop": {"energy_over_the_lowest_site_eV": 0.16, "nearest_neighbours_A": "1 C at 1.92, 2 Ti at 2.76", "height_over_the_clean_slab's_outermost_atom_A": 1.9, "most_displaced_atom_of_the_slab": "C, by 0.07 Å", "adatom's_Bader_charge_e": 0.62, "adatom's_Hirshfeld_moment_muB": 3.24, "cell's_moment_muB": 3.57, "change_in_the_work_function_eV": -1.18, "adatom's_rough_share_of_the_motion_along_the_path": 0.96, "atoms_around_the_adatom_A": "V 0.00 0.00 0.00; C -0.58 0.00 -1.83; Ti 1.00 -1.58 -2.02; Ti 1.00 1.59 -2.02; C 2.49 0.00 -1.85; Ti -2.12 -1.56 -2.00; Ti -2.12 1.56 -2.00; C -0.56 -3.07 -1.90; C -0.56 3.07 -1.90; C -3.63 0.00 -1.90; Ti -0.57 0.00 -4.11"}}, "clean_surface": {"work_function_eV": {"r²SCAN+rVV10": 4.51, "rev-vdW-DF2": 4.66, "RPBE": 4.27}, "top_layer's_d_band_centre_from_the_Fermi_level_eV": {"r²SCAN+rVV10": {"Ti": 1.91}}}, "free_atom": {"moment_muB": {"r²SCAN+rVV10": 5.0, "rev-vdW-DF2": 5.0, "RPBE": 5.0}, "has_fractional_occupations_in": ["rev-vdW-DF2"], "note": "Each is that method's lowest state, while the real atom has 3 unpaired electrons (by ASE's table)."}, "notes_on_the_results": {"doubts": ["The methods give the adatom unlike spins at its lowest site, with 1.9 μB in r²SCAN+rVV10, 0.0 μB in rev-vdW-DF2 and 0.0 μB in RPBE."]}, "run_times": ["r²SCAN+rVV10 relaxation of a clean slab (72 atoms): 227 s on 16 vCPUs (AMD EPYC).", "search for sites and paths on the learned potential PET-OMat-S v1.0.0 (73 atoms): 40 s on 8 vCPUs (Intel Xeon).", "r²SCAN+rVV10 single points that steer the search in the DFT code, 4 runs (73 atoms): 12 to 25 s each on one H100.", "search for sites and paths on the learned potential PET-OMat-S v1.0.0, corrected to the DFT points so far, 3 runs (73 atoms): 119 to 163 s each on 8 vCPUs (AMD EPYC, Intel Xeon).", "r²SCAN+rVV10 points that settle a minimum, and its search for lower states, in the DFT code, 2 runs (73 atoms): 38 to 69 s each on one H100.", "r²SCAN+rVV10 points that settle a saddle, and its search for lower states, in the DFT code (73 atoms): 56 s on one H100.", "r²SCAN+rVV10 single point of a clean slab, with the search for lower states, in the DFT code (72 atoms): 916 s on 16 vCPUs (Intel Xeon).", "r²SCAN+rVV10 states of a free atom in the DFT code (1 atoms): 68 s on 8 vCPUs (AMD EPYC).", "r²SCAN+rVV10 single points for the adatom's vibrations in the DFT code, 2 runs (73 atoms): 36 to 39 s each on one H100.", "rev-vdW-DF2 relaxation of a clean slab, 2 runs (72 atoms): 14 to 147 s each on 16 vCPUs (AMD EPYC).", "rev-vdW-DF2 single point of a clean slab, with the search for lower states, in the DFT code (72 atoms): 226 s on 16 vCPUs (Intel Xeon).", "rev-vdW-DF2 states of a free atom in the DFT code (1 atoms): 48 s on 8 vCPUs (AMD EPYC).", "rev-vdW-DF2 points that settle a minimum, and its search for lower states, in the DFT code, 2 runs (73 atoms): 34 to 40 s each on one H100.", "rev-vdW-DF2 points that settle a saddle, and its search for lower states, in the DFT code (73 atoms): 42 s on one H100.", "RPBE relaxation of a clean slab, 2 runs (72 atoms): 15 to 129 s each on 16 vCPUs (AMD EPYC).", "RPBE single point of a clean slab, with the search for lower states, in the DFT code (72 atoms): 181 s on 16 vCPUs (Intel Xeon).", "RPBE states of a free atom in the DFT code (1 atoms): 31 s on 8 vCPUs (AMD EPYC).", "RPBE points that settle a minimum, and its search for lower states, in the DFT code, 2 runs (73 atoms): 27 to 34 s each on one H100.", "RPBE points that settle a saddle, and its search for lower states, in the DFT code (73 atoms): 35 s on one H100."]}